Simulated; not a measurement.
{"material": "amorphous B₂O₃ on monolayer WSe₂", "family": "amorphous insulators on monolayer channels", "design": {"channel": "WSe2", "host": "B", "guest": null, "share": 0.3, "nitrogen": 0}, "what": "one periodic stack of amorphous B₂O₃ and monolayer WSe₂, with two interfaces", "formula": "W12B62H8O97Se24", "method": "A stack is periodic, with one perfect trigonal prismatic sheet of 12 formula units between the two faces of a film of the insulator. The film was melted and quenched alone by the learned potential PET-MAD, with every mass set to 25 u, and four hydrogens on each face, which extra anions balance (two H₂O in an oxide). Restraints kept it within 21 Å, the anions apart, and each hydrogen on an anion near its face. That potential, with D3's dispersion, laid the sheet on the film and set the stack's height. Then r²SCAN+rVV10 relaxed its atoms for up to about eight steps at Γ, and r²SCAN at one other k-point lined up the sheet and the film's middle by the potentials at their atoms. The insulator's edges are medians over 6 cells of the glass alone, which PET-MAD quenched and r²SCAN relaxed. They are from PBE0 with 1/ε∞ of exact exchange, in one snapshot of PET-MAD's zero-point and 300 K vibrations. The sheet is cut from the 2H crystal, as r²SCAN+rVV10 relaxes that. Its edges are the free sheet's in HSE06, each moved as spin–orbit coupling moves r²SCAN's. The code is our DFT code, but for the crystal, the spin–orbit shifts and the glass's ε∞, which are VASP's.", "check_against_measurements": {"summary": "This method failed its check, against 20 barriers for holes by photoemission on MoS₂ and WS₂ of one or more layers. A change of insulator was 1.31 eV off (root mean square), where 0.5 was allowed and predicting no change gives 1.28. The values were 1.0 eV off, and the worst, one each of TiO₂ and ZnO, 2.5 eV. Three changes of channel on silica were 0.95 eV off, against 0.57. Six conduction edges by internal photoemission were from 0.4 eV too low to 1.4 eV too high. These figures are from before hydrogen was tethered to the anions in the melt. The channel's gap, which the barrier for electrons subtracts, is unchecked, as are the density, the permittivity and the bonds.", "properties": {}}, "caveats": ["The barriers rest on the dipoles of the film's faces, which the potential and the assumed amount of hydrogen set, and the standard errors leave that out. The potential feels no long-range field, and nothing keeps a film unpolarised. So a stack's barriers are for the film's middle, between faces whose own can differ by 2 eV. An insulator that is grown on a sheet may meet it quite differently, and its screening of the sheet's gap isn't included.", "A stack has a gap if r²SCAN gives it over 0.3 eV at its one k-point. The others are averaged in, and the mean is unsound if they are the majority.", "By our own rule, a cell is partly crystallised if its cations' strongest Bragg peak is over half a perfect crystal's. Glassy ones have 0.15 to 0.4 of it, and some lie between.", "The hybrid's gaps of these glasses can miss those of real films by about 2 eV either way. Silica's is 9.9 eV against a measured 8.9 (Afanas'ev and Stesmans, 2000).", "The quick quench leaves defects in some films, such as molecules of water, or silicon with under four anions."], "this_stack": {"electron_barrier_ev": 2.839, "hole_barrier_ev": 5.782, "r2scan_gap_at_one_k_point_ev": 2.304}, "mean_of_all_stacks": {"electron_barrier_ev": 2.712, "hole_barrier_ev": 5.909, "percent_with_a_gap": 100.0}, "partly_crystallised": false, "strongest_bragg_peak_of_the_cations": 0.188, "closest_pair_across_without_hydrogen": {"atoms": "Se–O", "angstrom": 3.27}, "hydrogens_on_no_anion": 0, "quench_ps": 14.4, "structure_from_learned_potential": {"lattice_angstrom": [[11.424, 0.0, 0.0], [-5.712, 9.894, 0.0], [0.0, 0.0, 27.6]], "sites_fractional": [["W", 0.1692, 0.6662, 0.0587], ["Se", 0.8357, 0.3321, 0.9986], ["Se", 0.8361, 0.3325, 0.1192], ["W", 0.3362, 0.9992, 0.0584], ["Se", 0.0013, 0.6653, 0.999], ["Se", 0.0025, 0.6664, 0.119], ["W", 0.1695, 0.1662, 0.0583], ["Se", 0.8361, 0.833, 0.9981], ["Se", 0.8362, 0.8328, 0.1187], ["W", 0.3356, 0.4991, 0.0582], ["Se", 0.0024, 0.166, 0.9982], ["Se", 0.0035, 0.1661, 0.119], ["W", 0.5021, 0.8327, 0.0586], ["Se", 0.1683, 0.4993, 0.9983], ["Se", 0.1697, 0.4995, 0.1186], ["W", 0.5027, 0.3322, 0.0582], ["Se", 0.1694, 0.999, 0.998], ["Se", 0.1697, 0.9998, 0.1187], ["W", 0.6695, 0.6665, 0.0586], ["Se", 0.3361, 0.3327, 0.9978], ["Se", 0.3366, 0.333, 0.1184], ["W", 0.8365, 0.9995, 0.0587], ["Se", 0.5027, 0.6664, 0.9982], ["Se", 0.502, 0.6657, 0.1185], ["W", 0.6694, 0.1656, 0.0588], ["Se", 0.3356, 0.8321, 0.9981], ["Se", 0.3356, 0.8328, 0.1189], ["W", 0.8353, 0.4985, 0.0589], ["Se", 0.5034, 0.1654, 0.9979], ["Se", 0.5024, 0.1659, 0.1188], ["W", 0.0025, 0.8331, 0.0586], ["Se", 0.6699, 0.4996, 0.9982], ["Se", 0.6686, 0.4995, 0.1188], ["W", 0.0023, 0.3322, 0.0587], ["Se", 0.6697, 0.999, 0.9986], ["Se", 0.6692, 0.9986, 0.1191], ["O", 0.0168, 0.4113, 0.7738], ["O", 0.9465, 0.3964, 0.4119], ["B", 0.5612, 0.6726, 0.6252], ["O", 0.461, 0.7857, 0.4256], ["O", 0.0826, 0.2181, 0.8736], ["O", 0.396, 0.4052, 0.3618], ["B", 0.037, 0.8058, 0.5193], ["B", 0.4031, 0.7858, 0.469], ["B", 0.3169, 0.953, 0.83], ["O", 0.1819, 0.3652, 0.349], ["B", 0.7434, 0.4355, 0.5338], ["B", 0.5534, 0.0513, 0.8563], ["O", 0.3772, 0.6921, 0.5047], ["O", 0.452, 0.6311, 0.7611], ["O", 0.9173, 0.0811, 0.526], ["B", 0.1098, 0.3296, 0.2396], ["B", 0.6497, 0.3249, 0.3414], ["O", 0.7918, 0.3582, 0.7955], ["O", 0.1273, 0.6928, 0.894], ["O", 0.0692, 0.2462, 0.7463], ["B", 0.7478, 0.4328, 0.651], ["B", 0.965, 0.519, 0.3996], ["B", 0.629, 0.9143, 0.6054], ["O", 0.709, 0.3157, 0.5547], ["O", 0.7492, 0.1516, 0.3422], ["O", 0.1573, 0.8114, 0.5086], ["O", 0.4844, 0.1775, 0.5749], ["B", 0.7524, 0.2191, 0.3003], ["O", 0.5743, 0.999, 0.6103], ["O", 0.735, 0.8006, 0.3152], ["O", 0.2452, 0.1063, 0.383], ["B", 0.216, 0.2589, 0.863], ["O", 0.3303, 0.21, 0.6241], ["O", 0.3227, 0.4851, 0.5416], ["O", 0.2905, 0.576, 0.6994], ["B", 0.7002, 0.5736, 0.5957], ["O", 0.3518, 0.3247, 0.4642], ["B", 0.8348, 0.9039, 0.2886], ["O", 0.1758, 0.216, 0.6778], ["O", 0.7544, 0.5497, 0.6364], ["O", 0.6547, 0.2662, 0.3842], ["B", 0.7722, 0.081, 0.8651], ["B", 0.0605, 0.6961, 0.3418], ["B", 0.8348, 0.9734, 0.7215], ["B", 0.2884, 0.0283, 0.4067], ["B", 0.7407, 0.239, 0.8187], ["O", 0.5358, 0.707, 0.3613], ["O", 0.7007, 0.3042, 0.2993], ["O", 0.3015, 0.5878, 0.3841], ["O", 0.2517, 0.1627, 0.8527], ["B", 0.0209, 0.3322, 0.7381], ["O", 0.8213, 0.1866, 0.833], ["O", 0.911, 0.6389, 0.8638], ["O", 0.5515, 0.8203, 0.2861], ["B", 0.9786, 0.3187, 0.5908], ["B", 0.2234, 0.3049, 0.4609], ["O", 0.6031, 0.86, 0.7844], ["O", 0.2039, 0.6815, 0.2262], ["O", 0.0935, 0.3521, 0.5645], ["B", 0.3914, 0.5803, 0.5068], ["B", 0.2216, 0.0994, 0.334], ["O", 0.3412, 0.9302, 0.6432], ["O", 0.7443, 0.9534, 0.581], ["O", 0.5114, 0.9638, 0.7353], ["B", 0.1249, 0.9981, 0.5742], ["O", 0.3782, 0.8334, 0.327], ["B", 0.9881, 0.0824, 0.8751], ["B", 0.3574, 0.6522, 0.7383], ["O", 0.4947, 0.9865, 0.2635], ["B", 0.9962, 0.5972, 0.8831], ["O", 0.3239, 0.9385, 0.7818], ["B", 0.3866, 0.8817, 0.7566], ["B", 0.9298, 0.3967, 0.6639], ["O", 0.6619, 0.6907, 0.7963], ["O", 0.6774, 0.6947, 0.2143], ["O", 0.6389, 0.0174, 0.8793], ["O", 0.9927, 0.5604, 0.3521], ["O", 0.6548, 0.6633, 0.5984], ["B", 0.9152, 0.6492, 0.8143], ["O", 0.5581, 0.4585, 0.4221], ["O", 0.6966, 0.5176, 0.5518], ["B", 0.2625, 0.8978, 0.4805], ["O", 0.4761, 0.5646, 0.4752], ["O", 0.2036, 0.396, 0.4346], ["O", 0.6042, 0.1661, 0.8286], ["B", 0.7915, 0.7654, 0.7785], ["O", 0.9675, 0.584, 0.7879], ["B", 0.8828, 0.1355, 0.2597], ["B", 0.4313, 0.6926, 0.3901], ["O", 0.8446, 0.4373, 0.6817], ["O", 0.8538, 0.0355, 0.8825], ["B", 0.3076, 0.8713, 0.3564], ["B", 0.0448, 0.8778, 0.3004], ["B", 0.6105, 0.267, 0.5901], ["O", 0.3683, 0.9914, 0.3803], ["O", 0.9498, 0.0521, 0.6961], ["O", 0.3247, 0.7452, 0.7548], ["O", 0.2448, 0.4987, 0.6213], ["O", 0.3179, 0.3882, 0.8638], ["B", 0.4622, 0.4491, 0.4551], ["B", 0.2315, 0.452, 0.3896], ["O", 0.2441, 0.2151, 0.3112], ["O", 0.9522, 0.4636, 0.8895], ["O", 0.242, 0.3704, 0.2327], ["O", 0.9205, 0.7043, 0.5006], ["B", 0.2233, 0.4504, 0.5756], ["O", 0.0165, 0.1975, 0.247], ["B", 0.5691, 0.7265, 0.7819], ["O", 0.417, 0.9709, 0.8617], ["B", 0.4534, 0.9616, 0.6278], ["O", 0.0948, 0.0562, 0.6124], ["B", 0.3574, 0.1462, 0.5874], ["O", 0.819, 0.4676, 0.4927], ["O", 0.8743, 0.1891, 0.5924], ["B", 0.3364, 0.548, 0.6578], ["O", 0.25, 0.9922, 0.4529], ["B", 0.8911, 0.2838, 0.4415], ["B", 0.9003, 0.5943, 0.4748], ["O", 0.0714, 0.4276, 0.2367], ["O", 0.8121, 0.0023, 0.2703], ["O", 0.1759, 0.7793, 0.3666], ["B", 0.615, 0.9413, 0.7454], ["B", 0.33, 0.5126, 0.871], ["B", 0.5184, 0.4208, 0.3755], ["B", 0.9255, 0.4502, 0.7855], ["O", 0.9635, 0.4139, 0.6157], ["O", 0.8871, 0.7353, 0.7906], ["B", 0.7209, 0.1941, 0.385], ["O", 0.7703, 0.1752, 0.4275], ["O", 0.8161, 0.2078, 0.2604], ["O", 0.0243, 0.8881, 0.5519], ["O", 0.8265, 0.8669, 0.7458], ["O", 0.2185, 0.5236, 0.8778], ["O", 0.4648, 0.5679, 0.6518], ["B", 0.9992, 0.1878, 0.4971], ["O", 0.1969, 0.9347, 0.8497], ["B", 0.8469, 0.0767, 0.566], ["O", 0.121, 0.1997, 0.4846], ["O", 0.5539, 0.7894, 0.6256], ["O", 0.593, 0.4043, 0.3404], ["O", 0.9572, 0.9142, 0.2818], ["O", 0.0278, 0.9874, 0.8703], ["O", 0.9596, 0.2745, 0.4794], ["O", 0.7308, 0.002, 0.7186], ["O", 0.4559, 0.6246, 0.8717], ["O", 0.2561, 0.0502, 0.5597], ["B", 0.1588, 0.0284, 0.8574], ["O", 0.9825, 0.3356, 0.6914], ["O", 0.0058, 0.7454, 0.3088], ["B", 0.0636, 0.1701, 0.7058], ["O", 0.6423, 0.3094, 0.6367], ["O", 0.3751, 0.8868, 0.4765], ["O", 0.9598, 0.6094, 0.4308], ["B", 0.6053, 0.7773, 0.3218], ["O", 0.1743, 0.9795, 0.3098], ["B", 0.2752, 0.3273, 0.3393], ["B", 0.4737, 0.8805, 0.2918], ["B", 0.1431, 0.5588, 0.231], ["B", 0.1981, 0.1583, 0.6381], ["H", 0.2611, 0.2989, 0.24], ["H", 0.7133, 0.6617, 0.2389], ["H", 0.5678, 0.0112, 0.241], ["H", 0.6195, 0.7196, 0.2314], ["H", 0.1454, 0.7825, 0.8848], ["H", 0.2332, 0.6144, 0.8819], ["H", 0.0268, 0.4461, 0.8925], ["H", 0.5262, 0.6029, 0.866]]}, "structure_after_r2scan": {"lattice_angstrom": [[11.424, 0.0, 0.0], [-5.712, 9.894, 0.0], [0.0, 0.0, 27.6]], "sites_fractional": [["W", 0.1843, 0.6983, 0.0673], ["Se", 0.8508, 0.3644, 0.0064], ["Se", 0.851, 0.3649, 0.1277], ["W", 0.3514, 0.0316, 0.0671], ["Se", 0.018, 0.6981, 0.0066], ["Se", 0.0172, 0.6983, 0.1276], ["W", 0.1848, 0.1984, 0.0667], ["Se", 0.8509, 0.8645, 0.0059], ["Se", 0.8513, 0.8651, 0.1274], ["W", 0.3508, 0.5314, 0.0672], ["Se", 0.0176, 0.1985, 0.0062], ["Se", 0.0176, 0.1975, 0.1268], ["W", 0.5173, 0.8647, 0.0671], ["Se", 0.1843, 0.5316, 0.0069], ["Se", 0.184, 0.5315, 0.1278], ["W", 0.5178, 0.3645, 0.0668], ["Se", 0.1849, 0.0314, 0.0064], ["Se", 0.1841, 0.0315, 0.1274], ["W", 0.6849, 0.6986, 0.0669], ["Se", 0.3513, 0.3654, 0.0062], ["Se", 0.3513, 0.3644, 0.1274], ["W", 0.8508, 0.0307, 0.0666], ["Se", 0.5173, 0.6981, 0.0065], ["Se", 0.5179, 0.6983, 0.1276], ["W", 0.6844, 0.1982, 0.0671], ["Se", 0.3509, 0.8648, 0.0066], ["Se", 0.3509, 0.8649, 0.1277], ["W", 0.8512, 0.5313, 0.0669], ["Se", 0.5179, 0.1977, 0.0063], ["Se", 0.5179, 0.1982, 0.1277], ["W", 0.0172, 0.8648, 0.0668], ["Se", 0.6846, 0.5316, 0.0063], ["Se", 0.6844, 0.5313, 0.1272], ["W", 0.0175, 0.365, 0.067], ["Se", 0.6836, 0.0312, 0.0066], ["Se", 0.6847, 0.0313, 0.1275], ["O", 0.0387, 0.4469, 0.759], ["O", 0.9413, 0.4032, 0.4061], ["B", 0.5492, 0.6611, 0.6115], ["O", 0.3716, 0.7612, 0.4253], ["O", 0.153, 0.2231, 0.8788], ["O", 0.3826, 0.4186, 0.3512], ["B", 0.9968, 0.7767, 0.5142], ["B", 0.3703, 0.785, 0.4731], ["B", 0.3748, 0.9456, 0.8417], ["O", 0.1545, 0.3486, 0.3507], ["B", 0.6922, 0.3945, 0.52], ["B", 0.6139, 0.0497, 0.8641], ["O", 0.3867, 0.7079, 0.5078], ["O", 0.4747, 0.6171, 0.7454], ["O", 0.9139, 0.0797, 0.5174], ["B", 0.05, 0.3045, 0.2463], ["B", 0.6327, 0.3336, 0.3289], ["O", 0.8295, 0.3609, 0.8019], ["O", 0.1893, 0.6849, 0.9033], ["O", 0.0744, 0.2695, 0.7336], ["B", 0.7227, 0.4208, 0.6359], ["B", 0.938, 0.5155, 0.3924], ["B", 0.637, 0.9128, 0.6031], ["O", 0.6641, 0.2776, 0.5418], ["O", 0.7179, 0.1481, 0.329], ["O", 0.1146, 0.789, 0.4976], ["O", 0.4533, 0.1248, 0.5734], ["B", 0.7061, 0.2026, 0.2855], ["O", 0.5985, 0.0047, 0.6191], ["O", 0.6939, 0.7994, 0.3184], ["O", 0.2027, 0.0978, 0.3854], ["B", 0.287, 0.2597, 0.8724], ["O", 0.3063, 0.1814, 0.6164], ["O", 0.3135, 0.4869, 0.5346], ["O", 0.2996, 0.5793, 0.6911], ["B", 0.6621, 0.5463, 0.5768], ["O", 0.346, 0.3406, 0.4547], ["B", 0.7826, 0.8805, 0.2828], ["O", 0.1577, 0.224, 0.6614], ["O", 0.7282, 0.5326, 0.6162], ["O", 0.6544, 0.2875, 0.3722], ["B", 0.8378, 0.0899, 0.868], ["B", 0.0283, 0.692, 0.3339], ["B", 0.8883, 0.9692, 0.7368], ["B", 0.2513, 0.0252, 0.4094], ["B", 0.7911, 0.2441, 0.8256], ["O", 0.5052, 0.7293, 0.3681], ["O", 0.6619, 0.2947, 0.2856], ["O", 0.2652, 0.5824, 0.3692], ["O", 0.321, 0.1608, 0.8661], ["B", 0.0268, 0.3557, 0.7251], ["O", 0.8792, 0.198, 0.837], ["O", 0.9712, 0.6357, 0.8787], ["O", 0.495, 0.7824, 0.2845], ["B", 0.9665, 0.3181, 0.5809], ["B", 0.2177, 0.3213, 0.4544], ["O", 0.6264, 0.8254, 0.7849], ["O", 0.1514, 0.6558, 0.2622], ["O", 0.0827, 0.3572, 0.5545], ["B", 0.3915, 0.5907, 0.5036], ["B", 0.1846, 0.0919, 0.3356], ["O", 0.3824, 0.95, 0.6632], ["O", 0.7416, 0.9495, 0.5728], ["O", 0.5677, 0.9719, 0.7468], ["B", 0.0919, 0.9647, 0.5713], ["O", 0.3631, 0.849, 0.3288], ["B", 0.0556, 0.0882, 0.88], ["B", 0.3831, 0.6519, 0.7285], ["O", 0.4302, 0.9329, 0.2498], ["B", 0.0592, 0.5907, 0.891], ["O", 0.372, 0.9265, 0.7933], ["B", 0.4357, 0.8838, 0.7621], ["B", 0.9107, 0.3983, 0.6522], ["O", 0.6833, 0.6555, 0.7765], ["O", 0.7051, 0.7141, 0.2285], ["O", 0.7052, 0.0173, 0.8827], ["O", 0.96, 0.5555, 0.345], ["O", 0.6275, 0.6446, 0.5786], ["B", 0.9397, 0.6472, 0.8322], ["O", 0.5478, 0.4768, 0.4109], ["O", 0.6341, 0.4688, 0.5363], ["B", 0.2341, 0.8954, 0.4818], ["O", 0.4736, 0.5786, 0.4699], ["O", 0.2, 0.4208, 0.4327], ["O", 0.6569, 0.1668, 0.8383], ["B", 0.816, 0.7485, 0.7875], ["O", 0.9785, 0.5949, 0.7946], ["B", 0.8187, 0.0995, 0.2497], ["B", 0.3809, 0.6923, 0.3869], ["O", 0.82, 0.4338, 0.6681], ["O", 0.9217, 0.0455, 0.883], ["B", 0.2751, 0.8701, 0.3549], ["B", 0.0018, 0.8737, 0.3], ["B", 0.578, 0.233, 0.5811], ["O", 0.326, 0.9834, 0.3829], ["O", 0.0015, 0.0443, 0.7098], ["O", 0.3678, 0.7531, 0.7475], ["O", 0.2286, 0.4999, 0.6137], ["O", 0.3895, 0.3886, 0.8711], ["B", 0.4566, 0.4659, 0.4461], ["B", 0.2043, 0.4531, 0.3849], ["O", 0.2252, 0.2097, 0.3114], ["O", 0.0183, 0.4573, 0.889], ["O", 0.182, 0.3504, 0.2364], ["O", 0.8781, 0.6661, 0.5009], ["B", 0.2117, 0.4532, 0.5675], ["O", 0.9573, 0.1708, 0.2476], ["B", 0.5921, 0.6973, 0.7699], ["O", 0.4793, 0.9642, 0.8708], ["B", 0.4863, 0.9744, 0.6424], ["O", 0.0685, 0.0438, 0.6033], ["B", 0.3284, 0.0987, 0.5864], ["O", 0.7752, 0.4353, 0.4807], ["O", 0.8694, 0.1852, 0.5841], ["B", 0.3283, 0.5444, 0.6477], ["O", 0.2284, 0.9984, 0.4574], ["B", 0.8772, 0.2827, 0.4308], ["B", 0.8589, 0.5678, 0.4683], ["O", 0.0125, 0.4013, 0.2554], ["O", 0.7506, 0.9645, 0.2563], ["O", 0.1431, 0.7729, 0.3592], ["B", 0.6607, 0.9331, 0.7547], ["B", 0.3984, 0.5117, 0.8781], ["B", 0.5059, 0.4354, 0.3645], ["B", 0.9501, 0.4663, 0.7858], ["O", 0.941, 0.4094, 0.6035], ["O", 0.8771, 0.7191, 0.8234], ["B", 0.7072, 0.2027, 0.3718], ["O", 0.7576, 0.1804, 0.4134], ["O", 0.7467, 0.1675, 0.2448], ["O", 0.9881, 0.8621, 0.5471], ["O", 0.886, 0.8691, 0.7638], ["O", 0.2888, 0.5192, 0.8923], ["O", 0.4503, 0.5542, 0.6361], ["B", 0.9894, 0.1864, 0.4872], ["O", 0.259, 0.931, 0.8635], ["B", 0.8437, 0.0736, 0.5576], ["O", 0.116, 0.2095, 0.4756], ["O", 0.5593, 0.7846, 0.6202], ["O", 0.5793, 0.4163, 0.3294], ["O", 0.9151, 0.9131, 0.2842], ["O", 0.0918, 0.9901, 0.8786], ["O", 0.938, 0.2617, 0.4689], ["O", 0.7855, 0.9996, 0.7334], ["O", 0.5203, 0.6258, 0.8703], ["O", 0.2216, 0.9893, 0.5649], ["B", 0.2236, 0.0274, 0.8698], ["O", 0.9697, 0.3461, 0.6808], ["O", 0.9655, 0.7404, 0.3043], ["B", 0.0745, 0.1794, 0.7008], ["O", 0.6185, 0.2932, 0.625], ["O", 0.3487, 0.8878, 0.4866], ["O", 0.9205, 0.5975, 0.4245], ["B", 0.5628, 0.7696, 0.3236], ["O", 0.131, 0.9722, 0.3117], ["B", 0.2555, 0.3255, 0.3364], ["B", 0.425, 0.8516, 0.2865], ["B", 0.088, 0.5327, 0.2589], ["B", 0.1759, 0.1477, 0.6273], ["H", 0.2019, 0.2778, 0.2344], ["H", 0.6977, 0.6358, 0.2447], ["H", 0.4897, 0.9378, 0.2241], ["H", 0.6132, 0.6946, 0.2237], ["H", 0.2024, 0.7747, 0.8979], ["H", 0.302, 0.6093, 0.8971], ["H", 0.0925, 0.4393, 0.893], ["H", 0.5899, 0.6039, 0.8636]]}, "definitions": "The barrier for holes is the channel's valence edge less the insulator's, and that for electrons is the insulator's conduction edge less the channel's. By our own rule, the glass's valence edge passes over one filled level for every 20 anions, which in oxides usually puts it 0.2 to 0.7 eV under the highest, and with nitrogen can put it further. Its conduction edge passes over up to as many empty levels that are spread over fewer than ten atoms.", "run_times": ["r²SCAN and HSE06 on the channel in our DFT code, 2 runs (3 to 12 atoms): 24 to 45 s each on 16 vCPUs (AMD EPYC, Intel Xeon).", "melt, quench and vibrations of the glass with PET-MAD, 6 runs (130 atoms): 1,594 to 1,760 s each on 4 vCPUs (Intel Xeon).", "r²SCAN relaxation of the glass in our DFT code, 6 runs (130 atoms): 505 to 1,236 s each on 16 vCPUs (AMD EPYC, Intel Xeon).", "levels of the glass in our DFT code, once with HSE06 and twice with dielectric-dependent PBE0, 6 runs (130 atoms): 222 to 370 s each on 16 vCPUs (AMD EPYC, Intel Xeon).", "melt and quench of the film with PET-MAD, 16 runs (167 atoms): 1,559 to 3,298 s each on 4 vCPUs (AMD EPYC, Intel Xeon).", "relaxation of the sheet on the film with PET-MAD and D3, 16 runs (203 atoms): 525 to 1,056 s each on 4 vCPUs (AMD EPYC).", "r²SCAN+rVV10 relaxation of the stack in our DFT code, 16 runs (203 atoms): 72 to 227 s each on 16 vCPUs (AMD EPYC, Intel Xeon)."]}